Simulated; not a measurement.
{"formula": "Sc3Al5", "space_group": "Cmcm", "property": "electric field gradients and quadrupole couplings", "method": {"name": "r²SCAN", "program": "dft", "known_error": "In our tests on 74 crystals, 83 quadrupole couplings of various elements lay typically 10% from the measured ones, and within 25% four times in five, though small ones can be far off."}, "notes": ["The gradients are for atoms at rest. Vzz is the tensor's principal value of largest size. A coupling is the size of eQVzz/h, for the isotope's tabulated quadrupole moment Q (Stone, IAEA, INDC(NDS)-0833, 2021). A site's number counts its element's sites in the structure's order."], "caution": "Some of these results are doubtful; see the notes after them.", "structure": {"cell": {"a": 8.936, "b": 7.184, "c": 9.32}, "sites": [["Sc", "4c", 0, 0.1165, 0.25], ["Sc", "8e", 0.2937, 0, 0], ["Al", "4c", 0, 0.5077, 0.25], ["Al", "8f", 0, 0.1932, 0.5499], ["Al", "8g", 0.2156, 0.7866, 0.25]], "relaxed_in": "r²SCAN", "starting_structure": "a calculated one from the Alexandria database"}, "values": {"sites": {"Sc1": {"Vzz_1e21_V_per_m2": 0.48, "asymmetry": 0.65, "isotope": "45Sc", "quadrupole_coupling_size_MHz": 2.58, "highest_NQR_line_MHz": 0.528}, "Sc2": {"Vzz_1e21_V_per_m2": 1.1, "asymmetry": 0.81, "isotope": "45Sc", "quadrupole_coupling_size_MHz": 5.83, "highest_NQR_line_MHz": 1.16}, "Al1": {"Vzz_1e21_V_per_m2": -0.94, "asymmetry": 0.45, "Vzz_axis": "along c", "isotope": "27Al", "quadrupole_coupling_size_MHz": 3.32, "highest_NQR_line_MHz": 0.96}, "Al2": {"Vzz_1e21_V_per_m2": 1.05, "asymmetry": 0.42, "Vzz_axis": "towards a neighbouring Sc", "isotope": "27Al", "quadrupole_coupling_size_MHz": 3.71, "highest_NQR_line_MHz": 1.08}, "Al3": {"Vzz_1e21_V_per_m2": 1.61, "asymmetry": 0.42, "Vzz_axis": "towards a neighbouring Al", "isotope": "27Al", "quadrupole_coupling_size_MHz": 5.7, "highest_NQR_line_MHz": 1.66}}}, "ground_state": {"method": "r²SCAN", "program": "dft", "energy_above_hull_meV_per_atom": 53, "magnetic_order": "none"}, "notes_on_the_results": {"notes": ["By Löwdin's projections, Al1's p orbital along the axis of Vzz holds 0.82 electrons, and the two across it 0.72 each on average; Al2's p orbital along the axis of Vzz holds 0.74 electrons, and the two across it 0.85 each on average; Al3's p orbital along the axis of Vzz holds 0.71 electrons, and the two across it 0.85 each on average. These counts move charge from anions to cations, so they compare only between sites with like neighbours, and to about 0.03 electron. In our tests an imbalance of under 0.2 electron followed the gradient poorly.", "At Sc1 and Sc2, a coarser mesh of k-points may change the gradient by up to a quarter, or by 0.04 × 10²¹ V/m² where it is small.", "Where the asymmetry is near 1, Vzz's sign and axis say little."]}, "run_times": {"this_property": ["r²SCAN single point with electric field gradients, 2 runs (16 atoms): 10 s (294 k-points) and 15 s (648 k-points) on 16 vCPUs (AMD EPYC).", "r²SCAN single point (16 atoms, 294 k-points): 11 s on 16 vCPUs (AMD EPYC).", "Together these used 9.6 vCPU-minutes."]}}